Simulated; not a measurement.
{"formula": "NiTeF2", "space_group": "R-3m", "property": "magnetic ordering temperature, exchange couplings and magnons", "method": {"name": "r²SCAN linear response, with a classical Monte Carlo", "program": "The DFT code and UppASD 6.0.2"}, "notes": ["These values belong to the calculated collinear order, which may well not be the real one, and another order would have others.", "The spins are turned slightly, with all the electrons free to relax, and the energy is mapped on E = −Σ J e·e over pairs of unit vectors, so a positive J favours parallel spins.", "The response leaves out the U with which the crystal was relaxed.", "The model leaves out anisotropy, which can hold a collinear order against a small gain.", "The Curie–Weiss temperature is much rougher than an ordering temperature, and can have the wrong sign where couplings compete.", "A coupling's neighbours are the number of such pairs that an atom of its first site has, on average.", "The values leave out spin–orbit coupling.", "The remaining notes are on the crystal's structure and ground state.", "r²SCAN+U+rVV10 can choose the wrong magnetic order, or give one to a crystal that really has none."], "caution": "Some of these results are doubtful; see the notes after them.", "structure": {"cell": {"a": 3.098, "c": 26.896}, "sites": [["Ni", "3a", 0, 0, 0], ["Te", "3b", 0, 0, 0.5], ["F", "6c", 0, 0, 0.3687]], "relaxed_in": "r²SCAN+U+rVV10 (U = 2.4 eV on Ni)", "starting_structure": "a calculated one from the Alexandria database"}, "values": {"curie_temperature_K": null, "mean_field_temperature_K": 13, "curie_weiss_temperature_K": 13, "model_keeps_the_order": false, "magnon_bandwidth_meV": null, "mean_spins_with_what_they_induce_μB": {"Ni": 1.99}, "chief_couplings": [{"pair": "Ni–Ni", "distance_Å": 3.1, "neighbours": 6, "J_meV": 0.66}, {"pair": "Ni–Ni", "distance_Å": 6.2, "neighbours": 6, "J_meV": -0.11}]}, "ground_state": {"method": "r²SCAN+U+rVV10", "program": "dft", "energy_above_hull_meV_per_atom": 240, "magnetic_order": "ferromagnetic", "kind_of_order_is_decided_in_this_method": false}, "notes_on_the_results": {"notes": ["An oxide or a halide without a gap is often a false metal, whose couplings can be far from the real crystal's.", "In this calculation it is a metal. The moment on F (0.12 μB) counts as induced, and not as a spin. Induced moments are by Hirshfeld's partitioning.", "All of one atom's couplings add up to: Ni +3.28 meV. The model fades them out between 12 and 24 Å, and each sum is of the faded ones, though the chief couplings are given whole.", "Cooled in UppASD, the model ends in another collinear order, 0.02 meV per spin below this order. That gain is 1.0% of the cooled state's energy. In that state the Ni–Ni pairs at 9.14 Å that are parallel in this order have a mean cosine of −1.00, and the Ni–Ni pairs at 9.65 Å that are parallel in this order have a mean cosine of −1.00.", "In a classical Monte Carlo (UppASD) the cooled state orders at 5.1 K, against 13 K in mean field. Since that state isn't the collinear order that was calculated, only the mean-field figure, which is nearly the same for both, is given as a value.", "The response is on a k-mesh of 1,352 points, with a smearing of 0.1 eV.", "A metal's distant couplings converge slowly. In our test on 142 metals of up to 16 atoms, by the force theorem, a k-mesh 1.5 times as fine, with the couplings faded out by 36 Å, changed the mean-field temperature by a median 1%. It changed those stiffnesses and magnon speeds that we would give as values by a median 3%, and one in ten by over 14%, and it reversed the order's stability against small turns in 9 of the metals.", "The remaining notes are on the crystal's structure and ground state.", "The magnetic order is undecided, since the lowest states are too close to rank with confidence.", "The crystal comes out as a metal with its U, which suits insulators: a U favours moments, and an order of charges or orbitals that would open a gap can be missed."]}, "run_times": {"this_property": ["r²SCAN single point (4 atoms, 196 k-points, spin-polarised, light settings): 7 s on 4 vCPUs (AMD EPYC).", "r²SCAN single point with exchange couplings (4 atoms, 1,352 k-points, spin-polarised): 5.2 min on 4 vCPUs (Intel Xeon).", "UppASD, classical Heisenberg Monte Carlo temperature scan with the model's ground state (1 spin and 393 couplings per cell, supercells of some thousands of spins): 5.0 min on 2 vCPUs (AMD EPYC).", "Together these used 31 vCPU-minutes."]}}